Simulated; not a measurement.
{"fragment": "SiBrI", "formula": "SiBrI", "face": "ScSi(010)", "about": "Part of a network of reactions for the thermal atomic layer deposition of ScSi on itself. The slab was cut from the crystal at rev-vdW-DF2's lattice (a = 3.975, b = 9.870, c = 3.658 Å), and is 7.6 Å thick, with its lowest 50% of atoms held and Sc and Si outermost. In rev-vdW-DF2 it had the lowest surface energy of 26 endings of 9 low-index faces that aren't polar, each in its smallest cell, at chemical potentials midway between those of the film's equilibria with its two neighbouring solids. In rev-vdW-DF2's tests of this slab with Cl, CO and an adatom, a finer k-mesh than the energies' moved an energy of adsorption by up to 0.01 eV (0.6%), a wider cell (where the site was the same) by 0.007 eV (0.3%), and more held layers by 0.02 eV (1.1%), where the percentages are of those energies' mean size. Its low work function can bring the program's warning of density in the vacuum, but 7.5 Å more vacuum moved the energies of HN(CH₃)₂, CH₃ and Br by at most 0.001 eV (0.1% of their binding).", "method": "Plane-wave PAW DFT. rev-vdW-DF2 made the structures and vibrations, from starts that learned potentials proposed, and r²SCAN+rVV10, optB88-vdW and RPBE are single points on those structures. optB88-vdW is close kin to rev-vdW-DF2, so their agreement shows little, and RPBE has no dispersion, so it binds large fragments too weakly. A star marks what is adsorbed. Each fragment is alone in its cell on a clean face, where a film that grows is crowded and rough. Energies are electronic, with no zero-point energy unless they say so. The slab is Sc32Si32, with its lowest 32 atoms held, in a cell of 1.16 nm² by 25 Å, with a dipole correction. Its k-mesh is 2×2 shifted for structures and 3×3 for energies, which are extrapolated from a Gaussian smearing of 0.2 eV. Each energy had a search for lower electronic states. rev-vdW-DF2's also tested for a magnet, and the other methods have spin only where it found one. Free molecules and solids were relaxed in rev-vdW-DF2 too, in cells and meshes of their own, and each method has one cutoff for them and the slab. Atoms count as bonded within 1.22 times the sum of their covalent radii plus 0.1 Å, and hollows of different stacking aren't told apart. Wavenumbers are with the slab held still, so by the reduced mass the stretch of a bond to one of its atoms is too low, by up to about half where that atom is much the lighter.", "search": "The learned potential PET-MAD relaxed 112 starts, which were made by docking it at random sites. It then tried 64 changes to the lowest. Another learned potential relaxed 144 more starts. DFT relaxed 4 of the proposed structures.", "known_errors": ["Against 9 binding energies of H, O and small molecules on Ru, Rh and Ir, derived from measurements, the mean absolute error was 0.33 eV (29% of the mean size) in rev-vdW-DF2, 0.49 (43%) in r²SCAN+rVV10, 0.33 (29%) in optB88-vdW and 0.29 (25%) in RPBE. In rev-vdW-DF2, all of them were too strong. RPBE's error is mostly that of NH₃ and two alkanes, which it binds too weakly or not at all. In rev-vdW-DF2, 7 differences between them of over 0.2 eV (0.61 on average) were 25% off, and 100% had the right sign. So rev-vdW-DF2 missed our pass mark (0.2 eV and 25%, with differences under 50% off and 85% right in sign). Trends between faces are barely tested. No measured case had a halogen, a precursor or a large ligand, or was on Mo or a compound.", "A random 75 early fragments were searched again, about three times as hard and from another seed. In rev-vdW-DF2 that found a state over 0.1 eV lower (3% of a mean formation energy) in 6 of them, by at most 0.8 eV. The larger ones among them had had about 50 to 65 starts on PET-MAD, where later ones have 112."], "first_starts_that_became_something_else_on_PET-MAD": {"Br* + I* + Si*": 110}, "formation_energy_eV": {"reaction": "HBr(g) + SiH4(g) + HI(g) → SiBrI* + 3 H2(g)", "rev-vdW-DF2": -3.34, "r²SCAN+rVV10": -3.38, "optB88-vdW": -3.43, "RPBE": -2.57, "range": "0.86 eV, 27% of their mean size (0.09 eV without RPBE)", "signs": "agree"}, "in_rev-vdW-DF2": {"bonded": "Si to 2 Sc and 1 Si; I to 2 Sc", "bonds_to_the_slab_Å": {"Si2–Si(s)": [2.6], "Si2–Sc(s)": [2.73, 2.73], "I3–Sc(s)": [3.02, 3.02]}, "own_bonds_Å": {"Br1–Si2": 2.38, "Si2–I3": 2.83}, "bader_charge_e": -1.21, "bader_charges_e": {"Br1": -0.64, "Si2": 0.0, "I3": -0.56}, "work_function_eV": {"clean": 2.93, "with_it": 4.3}, "d_band_centre_of_the_bonded_atoms_when_clean_eV": 1.38, "largest_move_of_a_slab_atom_Å": 0.17, "wavenumbers_cm-1": "10 31 52 61 94 97 175 182 312", "poses_and_their_eV_above_it_on_the_structures_mesh": [["Si to 2 Sc and 1 Si; I to 2 Sc", 0.0], ["Si to 2 Sc and 1 Si; I to 2 Sc", 0.15]], "structure_Å": "Br1 0.00 0.00 4.09; Si2 0.58 -0.53 1.84; I3 2.58 -2.38 2.58; Si(s) 1.25 -1.15 -0.59; Sc(s) 1.06 1.51 0.09; Sc(s) -1.41 -1.18 0.09; Sc(s) 1.49 -3.76 0.13; Sc(s) 3.87 -1.17 0.13"}, "doubts": ["Some of these results are doubtful; see the notes after them."], "notes_on_the_results": {"doubts": ["In DFT 2 of its 4 starts didn't stay whole, and the lowest of those became Br* + I* + Si*, so this minimum may be a high and short-lived one, whose energy is no guide to how strongly the face binds it."]}, "run_times": ["a search for a fragment's poses with the learned potential PET-MAD (67 atoms): 507 s on 16 vCPUs (AMD EPYC).", "relaxations with a learned potential, and not DFT (67 atoms): 28 s on one shared H100.", "rev-vdW-DF2 relaxation of a slab, 5 runs (64 to 67 atoms): 65 to 371 s each on 16 vCPUs (AMD EPYC, Intel Xeon).", "rev-vdW-DF2 single point on a slab, with a search for lower electronic states, 3 runs (64 to 67 atoms): 26 to 242 s each on 16 vCPUs (AMD EPYC, Intel Xeon).", "r²SCAN+rVV10 single point on a slab, with a search for lower electronic states, 2 runs (64 to 67 atoms): 99 to 109 s each on 16 vCPUs (AMD EPYC).", "optB88-vdW single point on a slab, with a search for lower electronic states, 2 runs (64 to 67 atoms): 34 to 39 s each on 16 vCPUs (AMD EPYC).", "RPBE single point on a slab, with a search for lower electronic states, 2 runs (64 to 67 atoms): 34 to 48 s each on 16 vCPUs (Intel Xeon).", "rev-vdW-DF2 force constants of an adsorbate by finite differences in the DFT code (67 atoms): 207 s on 16 vCPUs (AMD EPYC)."]}